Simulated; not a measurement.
{"formula": "NbRhP", "space_group": "Pnma", "property": "surface energy and work function", "of": {"face": "(2 1 0)", "termination": "P, with Nb at 0.22 Å beneath it as cut"}, "method": {"name": "r²SCAN on a slab", "program": "dft", "known_error": "In our r²SCAN tests, work functions were 0.2 eV too low on average and up to 0.7 (37 faces of 16 crystals), and five elements' mean surface energies within 21% of measurement; compounds' are untested."}, "notes": ["The surface stress is rough: in our test on one face of a metal, it went from 0.8 to 1.9 N/m with the mesh and the thickness.", "The slab is bare and stoichiometric. A learned potential (PET-OMat) chose its cut and starting positions, from which r²SCAN relaxed it. A reconstruction may have been missed, and no other thickness was tried."], "values": {"surface_energy_J_per_m2": 1.7, "work_function_eV": 4.45, "tensile_surface_stress_averaged_over_directions_N_per_m": 2.4, "outer_atoms_move_out_from_slab_middle_A": {"P": -0.03}}, "structure": {"cell": {"a": 6.352, "b": 3.744, "c": 7.156}, "sites": [["Nb", "4c", 0.0304, 0.25, 0.1665], ["Rh", "4c", 0.1483, 0.25, 0.5612], ["P", "4c", 0.2653, 0.25, 0.874]], "relaxed_in": "r²SCAN", "starting_structure": "a calculated one from the Materials Project", "slab": {"atoms": 60, "thickness_A": 12.1, "surface_cell": {"a": 7.16, "b": 9.82, "gamma": 90.0}}}, "ground_state": {"method": "r²SCAN", "program": "dft", "energy_above_hull_meV_per_atom": 0, "magnetic_order": "none"}, "notes_on_the_results": {"notes": ["The cut breaks 17.1 Nb–Rh (2.87 to 2.93 Å), 11.4 Nb–P (2.67 to 2.72 Å), 11.4 Rh–P (2.37 to 2.48 Å), 8.5 Nb–Nb (3.06 to 3.39 Å) and 2.8 Rh–Rh (2.80 Å) bonds per nm², for the two new faces together."]}, "run_times": {"this_property": ["The learned potential PET-OMat, first guess at the structure, which DFT may not use (12 atoms): 9 s on 4 vCPUs (Intel Xeon).", "The learned potential PET-OMat, screening and relaxations of candidate slabs, 3 runs (at most 112 atoms): from 51 s (1 face) to 2.3 min (13 faces) on 16 vCPUs, summing to 4.1 min.", "r²SCAN relaxation in a fixed cell, 3 runs (cell with vacuum, 7 steps): from 52 s (24 atoms, 60 k-points) to 2.1 min (60 atoms, 24 k-points) on 16 vCPUs (AMD EPYC), summing to 3.9 min.", "r²SCAN single point, 6 runs: from 20 s (12 atoms, 1,350 k-points) to 81 s (60 atoms, 48 k-points, cell with vacuum) on 16 vCPUs (AMD EPYC), summing to 3.8 min.", "Together these used 3.2 vCPU-hours.", "These runs were for 3 cuts of its faces together."]}}